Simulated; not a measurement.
{"series": "A film of a tetragonal (P4mm) perovskite-type crystal (001), 17 cation planes thick, ending in AO, at the polar bulk's lattice, between Ni-ended NiAl(001) electrodes", "what_changes": "the film", "about": "These values are gathered from the members' own records, and the series may have further members that aren't given here. A pair of members is compared in the methods that have both. The methods disagree on it if two put it in opposite orders, each by more than any stated margin, and it's otherwise too close to tell if one is within that margin. Signs are counted likewise. A percentage is null where the mean size is within the margin. Agreement between methods doesn't show that they're right.", "quantities": [{"quantity": "the electron barrier at the top electrode, with the polarisation pointing towards it, with HSE06's band edges, in eV", "methods_and_checks": ["Each is a shorted, periodic stack at 0 K, relaxed in r²SCAN+rVV10 in VASP from one domain, with interfaces that the learned potential PET-MAD proposed. The other methods are single points on that structure. The electrodes are strained onto the film, by amounts and in cells that can differ between members. An alloy is one ordered arrangement. A stack with an electrode of pure Fe, Co or Ni has collinear spin, and any other has no spin, even if it's magnetic. A barrier is the distance from the Fermi level to the film's band edge, extrapolated to its outermost cations along the straight line of the electrostatic potential at its middle's atoms, whose slope is the field. In a polar (001) fluorite that line is fitted with a tail from each face, which falls to 31% a plane, so its field is the one that the middle would have without the faces' distortions. The values with HSE06's edges are r²SCAN+rVV10's, moved by HSE06's shift of the edge in the film's bulk, so for one bulk their changes are r²SCAN+rVV10's own. These ideal interfaces miss our marks against measured ones, which are rough, oxidised and full of defects. Our 52 barriers with HSE06's edges are a mean of 0.6 eV (28%) off, counting three that we couldn't calculate as wholly wrong, and their changes between electrodes 0.47 eV (94%), with 71% of signs right. In GaN the Fermi level always came out too near the valence band, by up to 1.2 eV. In our own tests, HSE06 in the whole stack differed from its edges alone by a mean of 0.15 eV, and by up to 0.7 (25%). An electrode twice as thick moved two stacks' barriers by up to 0.07 eV (3%), and Quantum ESPRESSO matched VASP's PBEsol barriers to a mean of 0.01 eV (under 1%). Faces of nearly the same energy can have very different barriers, and the search can miss a lower one. Between HfO₂, Hf₀.₅Zr₀.₅O₂ and ZrO₂ on one electrode, beyond the usual shift between those films, 30% of the barriers differed by over 0.25 eV (14% of their mean), and the worst by 2.5 eV, which can reverse the change on switching. So such a difference may come from the face that was found, and not from the film or electrode."], "members": [{"member": "BaTiO₃", "note": "Its cell has 16 Å², with an electrode strained by up to 2%. It has doubts on a band edge that may pin a lower method.", "HSE06's edges on r²SCAN+rVV10's line-up": 0.83}, {"member": "KNbO₃", "note": "Its cell has 16 Å², with an electrode strained by up to 2%. It has doubts on the k-mesh and carriers that may spill into the film in r²SCAN+rVV10.", "HSE06's edges on r²SCAN+rVV10's line-up": 0.31}, {"member": "PbTiO₃", "note": "Its cell has 15 Å², with an electrode strained by up to 4%. It has doubts on a band edge that may pin a lower method.", "HSE06's edges on r²SCAN+rVV10's line-up": 0.97}, {"member": "PbZr₀.₅Ti₀.₅O₃", "note": "Its cell has 32 Å², with an electrode strained by up to 1%. Symmetry holds its faces, which may be at a saddle point.", "HSE06's edges on r²SCAN+rVV10's line-up": 1.08}]}, {"quantity": "the electron barrier at the top electrode, with the polarisation pointing towards it, in eV", "methods_and_checks": ["Each is a shorted, periodic stack at 0 K, relaxed in r²SCAN+rVV10 in VASP from one domain, with interfaces that the learned potential PET-MAD proposed. The other methods are single points on that structure. The electrodes are strained onto the film, by amounts and in cells that can differ between members. An alloy is one ordered arrangement. A stack with an electrode of pure Fe, Co or Ni has collinear spin, and any other has no spin, even if it's magnetic. A barrier is the distance from the Fermi level to the film's band edge, extrapolated to its outermost cations along the straight line of the electrostatic potential at its middle's atoms, whose slope is the field. In a polar (001) fluorite that line is fitted with a tail from each face, which falls to 31% a plane, so its field is the one that the middle would have without the faces' distortions. These ideal interfaces miss our marks against measured ones, which are rough, oxidised and full of defects. Our 52 barriers with HSE06's edges are a mean of 0.6 eV (28%) off, counting three that we couldn't calculate as wholly wrong, and their changes between electrodes 0.47 eV (94%), with 71% of signs right. In GaN the Fermi level always came out too near the valence band, by up to 1.2 eV. In our own tests, HSE06 in the whole stack differed from its edges alone by a mean of 0.15 eV, and by up to 0.7 (25%). An electrode twice as thick moved two stacks' barriers by up to 0.07 eV (3%), and Quantum ESPRESSO matched VASP's PBEsol barriers to a mean of 0.01 eV (under 1%). Faces of nearly the same energy can have very different barriers, and the search can miss a lower one. Between HfO₂, Hf₀.₅Zr₀.₅O₂ and ZrO₂ on one electrode, beyond the usual shift between those films, 30% of the barriers differed by over 0.25 eV (14% of their mean), and the worst by 2.5 eV, which can reverse the change on switching. So such a difference may come from the face that was found, and not from the film or electrode."], "members": [{"member": "BaTiO₃", "note": "Its cell has 16 Å², with an electrode strained by up to 2%. It has doubts on a band edge that may pin a lower method.", "r²SCAN+rVV10": 0.44, "PBEsol": 0.34, "LDA": 0.26, "RPBE": 0.38}, {"member": "KNbO₃", "note": "Its cell has 16 Å², with an electrode strained by up to 2%. It has doubts on the k-mesh and carriers that may spill into the film in r²SCAN+rVV10.", "r²SCAN+rVV10": 0.09, "PBEsol": -0.04, "LDA": -0.06, "RPBE": -0.01}, {"member": "PbTiO₃", "note": "Its cell has 15 Å², with an electrode strained by up to 4%. It has doubts on a band edge that may pin a lower method.", "r²SCAN+rVV10": 0.45, "PBEsol": 0.3, "LDA": 0.23, "RPBE": 0.32}, {"member": "PbZr₀.₅Ti₀.₅O₃", "note": "Its cell has 32 Å², with an electrode strained by up to 1%. Symmetry holds its faces, which may be at a saddle point.", "r²SCAN+rVV10": 0.78, "PBEsol": 0.59, "LDA": 0.54, "RPBE": 0.62}], "agreement": {"margin": 0.05, "all methods": {"on_each_member's_sign": {"agree": 3, "disagree": 1}, "on_each_pair's_order": {"agree": 5, "disagree": 0, "too_close_to_tell": 1}}, "PBEsol against r²SCAN+rVV10": {"on_each_member's_sign": {"agree": 3, "disagree": 0, "too_close_to_tell": 1}, "on_each_pair's_order": {"agree": 5, "disagree": 0, "too_close_to_tell": 1}, "mean_difference": -0.143, "mean_absolute_difference_as_percent_of_the_mean_size": 32.4, "mean_absolute_difference_in_changes_between_members_as_percent_of_their_mean_size": 13.9}, "LDA against r²SCAN+rVV10": {"on_each_member's_sign": {"agree": 3, "disagree": 1}, "on_each_pair's_order": {"agree": 5, "disagree": 0, "too_close_to_tell": 1}, "mean_difference": -0.198, "mean_absolute_difference_as_percent_of_the_mean_size": 44.9, "mean_absolute_difference_in_changes_between_members_as_percent_of_their_mean_size": 14.9}, "RPBE against r²SCAN+rVV10": {"on_each_member's_sign": {"agree": 3, "disagree": 0, "too_close_to_tell": 1}, "on_each_pair's_order": {"agree": 5, "disagree": 0, "too_close_to_tell": 1}, "mean_difference": -0.113, "mean_absolute_difference_as_percent_of_the_mean_size": 25.6, "mean_absolute_difference_in_changes_between_members_as_percent_of_their_mean_size": 15.9}}}, {"quantity": "the electron barrier at the top electrode, with the polarisation pointing away from it, with HSE06's band edges, in eV", "methods_and_checks": ["Each is a shorted, periodic stack at 0 K, relaxed in r²SCAN+rVV10 in VASP from one domain, with interfaces that the learned potential PET-MAD proposed. The other methods are single points on that structure. The electrodes are strained onto the film, by amounts and in cells that can differ between members. An alloy is one ordered arrangement. A stack with an electrode of pure Fe, Co or Ni has collinear spin, and any other has no spin, even if it's magnetic. A barrier is the distance from the Fermi level to the film's band edge, extrapolated to its outermost cations along the straight line of the electrostatic potential at its middle's atoms, whose slope is the field. In a polar (001) fluorite that line is fitted with a tail from each face, which falls to 31% a plane, so its field is the one that the middle would have without the faces' distortions. The values with HSE06's edges are r²SCAN+rVV10's, moved by HSE06's shift of the edge in the film's bulk, so for one bulk their changes are r²SCAN+rVV10's own. These ideal interfaces miss our marks against measured ones, which are rough, oxidised and full of defects. Our 52 barriers with HSE06's edges are a mean of 0.6 eV (28%) off, counting three that we couldn't calculate as wholly wrong, and their changes between electrodes 0.47 eV (94%), with 71% of signs right. In GaN the Fermi level always came out too near the valence band, by up to 1.2 eV. In our own tests, HSE06 in the whole stack differed from its edges alone by a mean of 0.15 eV, and by up to 0.7 (25%). An electrode twice as thick moved two stacks' barriers by up to 0.07 eV (3%), and Quantum ESPRESSO matched VASP's PBEsol barriers to a mean of 0.01 eV (under 1%). Faces of nearly the same energy can have very different barriers, and the search can miss a lower one. Between HfO₂, Hf₀.₅Zr₀.₅O₂ and ZrO₂ on one electrode, beyond the usual shift between those films, 30% of the barriers differed by over 0.25 eV (14% of their mean), and the worst by 2.5 eV, which can reverse the change on switching. So such a difference may come from the face that was found, and not from the film or electrode."], "members": [{"member": "BaTiO₃", "note": "Its cell has 16 Å², with an electrode strained by up to 2%. It has doubts on a band edge that may pin a lower method.", "HSE06's edges on r²SCAN+rVV10's line-up": 1.06}, {"member": "KNbO₃", "note": "Its cell has 16 Å², with an electrode strained by up to 2%. It has doubts on the k-mesh and carriers that may spill into the film in r²SCAN+rVV10.", "HSE06's edges on r²SCAN+rVV10's line-up": 1.2}, {"member": "PbTiO₃", "note": "Its cell has 15 Å², with an electrode strained by up to 4%. It has doubts on a band edge that may pin a lower method.", "HSE06's edges on r²SCAN+rVV10's line-up": 1.65}, {"member": "PbZr₀.₅Ti₀.₅O₃", "note": "Its cell has 32 Å², with an electrode strained by up to 1%. Symmetry holds its faces, which may be at a saddle point.", "HSE06's edges on r²SCAN+rVV10's line-up": 1.8}]}, {"quantity": "the electron barrier at the top electrode, with the polarisation pointing away from it, in eV", "methods_and_checks": ["Each is a shorted, periodic stack at 0 K, relaxed in r²SCAN+rVV10 in VASP from one domain, with interfaces that the learned potential PET-MAD proposed. The other methods are single points on that structure. The electrodes are strained onto the film, by amounts and in cells that can differ between members. An alloy is one ordered arrangement. A stack with an electrode of pure Fe, Co or Ni has collinear spin, and any other has no spin, even if it's magnetic. A barrier is the distance from the Fermi level to the film's band edge, extrapolated to its outermost cations along the straight line of the electrostatic potential at its middle's atoms, whose slope is the field. In a polar (001) fluorite that line is fitted with a tail from each face, which falls to 31% a plane, so its field is the one that the middle would have without the faces' distortions. These ideal interfaces miss our marks against measured ones, which are rough, oxidised and full of defects. Our 52 barriers with HSE06's edges are a mean of 0.6 eV (28%) off, counting three that we couldn't calculate as wholly wrong, and their changes between electrodes 0.47 eV (94%), with 71% of signs right. In GaN the Fermi level always came out too near the valence band, by up to 1.2 eV. In our own tests, HSE06 in the whole stack differed from its edges alone by a mean of 0.15 eV, and by up to 0.7 (25%). An electrode twice as thick moved two stacks' barriers by up to 0.07 eV (3%), and Quantum ESPRESSO matched VASP's PBEsol barriers to a mean of 0.01 eV (under 1%). Faces of nearly the same energy can have very different barriers, and the search can miss a lower one. Between HfO₂, Hf₀.₅Zr₀.₅O₂ and ZrO₂ on one electrode, beyond the usual shift between those films, 30% of the barriers differed by over 0.25 eV (14% of their mean), and the worst by 2.5 eV, which can reverse the change on switching. So such a difference may come from the face that was found, and not from the film or electrode."], "members": [{"member": "BaTiO₃", "note": "Its cell has 16 Å², with an electrode strained by up to 2%. It has doubts on a band edge that may pin a lower method.", "r²SCAN+rVV10": 0.67, "PBEsol": 0.54, "LDA": 0.49, "RPBE": 0.59}, {"member": "KNbO₃", "note": "Its cell has 16 Å², with an electrode strained by up to 2%. It has doubts on the k-mesh and carriers that may spill into the film in r²SCAN+rVV10.", "r²SCAN+rVV10": 0.97, "RPBE": 0.77}, {"member": "PbTiO₃", "note": "Its cell has 15 Å², with an electrode strained by up to 4%. It has doubts on a band edge that may pin a lower method.", "r²SCAN+rVV10": 1.12, "PBEsol": 0.93, "LDA": 0.89, "RPBE": 0.97}, {"member": "PbZr₀.₅Ti₀.₅O₃", "note": "Its cell has 32 Å², with an electrode strained by up to 1%. Symmetry holds its faces, which may be at a saddle point.", "r²SCAN+rVV10": 1.5, "PBEsol": 1.27, "LDA": 1.23, "RPBE": 1.32}]}, {"quantity": "the upward polarisation in the film's middle, as a share of the bulk's at the same strain, after relaxing from the upward state", "methods_and_checks": ["Each is a shorted, periodic stack at 0 K, relaxed in r²SCAN+rVV10 in VASP from one domain, with interfaces that the learned potential PET-MAD proposed. The other methods are single points on that structure. The electrodes are strained onto the film, by amounts and in cells that can differ between members. An alloy is one ordered arrangement. A stack with an electrode of pure Fe, Co or Ni has collinear spin, and any other has no spin, even if it's magnetic. The barriers' changes on switching also miss our mark. Eight are a mean of 0.7 eV (130%) from measured ones, which is worse than guessing no change. SrRuO₃'s screening length on BaTiO₃ is 2.1 and 3.4 times two measured ones. An electrode twice as thick moved two stacks' changes by 0.05 eV (14 and 10%). Faces of nearly the same energy can have very different barriers, and the search can miss a lower one. Between HfO₂, Hf₀.₅Zr₀.₅O₂ and ZrO₂ on one electrode, beyond the usual shift between those films, 30% of the barriers differed by over 0.25 eV (14% of their mean), and the worst by 2.5 eV, which can reverse the change on switching. So such a difference may come from the face that was found, and not from the film or electrode."], "members": [{"member": "BaTiO₃", "note": "Its cell has 16 Å², with an electrode strained by up to 2%. It has doubts on a band edge that may pin a lower method.", "r²SCAN+rVV10": 0.93}, {"member": "KNbO₃", "note": "Its cell has 16 Å², with an electrode strained by up to 2%. It has doubts on the k-mesh and carriers that may spill into the film in r²SCAN+rVV10."}, {"member": "PbTiO₃", "note": "Its cell has 15 Å², with an electrode strained by up to 4%. It has doubts on a band edge that may pin a lower method.", "r²SCAN+rVV10": 0.91}, {"member": "PbZr₀.₅Ti₀.₅O₃", "note": "Its cell has 32 Å², with an electrode strained by up to 1%. Symmetry holds its faces, which may be at a saddle point.", "r²SCAN+rVV10": 0.94}]}, {"quantity": "the top electrode's electron barrier with the polarisation pointing away from it, less that with it pointing towards it, in eV", "methods_and_checks": ["Each is a shorted, periodic stack at 0 K, relaxed in r²SCAN+rVV10 in VASP from one domain, with interfaces that the learned potential PET-MAD proposed. The other methods are single points on that structure. The electrodes are strained onto the film, by amounts and in cells that can differ between members. An alloy is one ordered arrangement. A stack with an electrode of pure Fe, Co or Ni has collinear spin, and any other has no spin, even if it's magnetic. A barrier is the distance from the Fermi level to the film's band edge, extrapolated to its outermost cations along the straight line of the electrostatic potential at its middle's atoms, whose slope is the field. In a polar (001) fluorite that line is fitted with a tail from each face, which falls to 31% a plane, so its field is the one that the middle would have without the faces' distortions. A cubic electrode on a perovskite starts from one registry in both polarities, and otherwise each polarity has its own lowest interfaces. A change in their bonding can outweigh the imperfect screening, and reverse the sign. The barriers' changes on switching also miss our mark. Eight are a mean of 0.7 eV (130%) from measured ones, which is worse than guessing no change. SrRuO₃'s screening length on BaTiO₃ is 2.1 and 3.4 times two measured ones. An electrode twice as thick moved two stacks' changes by 0.05 eV (14 and 10%). Faces of nearly the same energy can have very different barriers, and the search can miss a lower one. Between HfO₂, Hf₀.₅Zr₀.₅O₂ and ZrO₂ on one electrode, beyond the usual shift between those films, 30% of the barriers differed by over 0.25 eV (14% of their mean), and the worst by 2.5 eV, which can reverse the change on switching. So such a difference may come from the face that was found, and not from the film or electrode."], "members": [{"member": "BaTiO₃", "note": "Its cell has 16 Å², with an electrode strained by up to 2%. It has doubts on a band edge that may pin a lower method.", "r²SCAN+rVV10": 0.23, "PBEsol": 0.21, "LDA": 0.23, "RPBE": 0.21}, {"member": "KNbO₃", "note": "Its cell has 16 Å², with an electrode strained by up to 2%. It has doubts on the k-mesh and carriers that may spill into the film in r²SCAN+rVV10.", "r²SCAN+rVV10": 0.89, "PBEsol": 0.73, "LDA": 0.74, "RPBE": 0.77}, {"member": "PbTiO₃", "note": "Its cell has 15 Å², with an electrode strained by up to 4%. It has doubts on a band edge that may pin a lower method.", "PBEsol": 0.63, "LDA": 0.65, "RPBE": 0.65}, {"member": "PbZr₀.₅Ti₀.₅O₃", "note": "Its cell has 32 Å², with an electrode strained by up to 1%. Symmetry holds its faces, which may be at a saddle point."}]}, {"quantity": "the top electrode's effective screening length, in Å", "methods_and_checks": ["Each is a shorted, periodic stack at 0 K, relaxed in r²SCAN+rVV10 in VASP from one domain, with interfaces that the learned potential PET-MAD proposed. The other methods are single points on that structure. The electrodes are strained onto the film, by amounts and in cells that can differ between members. An alloy is one ordered arrangement. A stack with an electrode of pure Fe, Co or Ni has collinear spin, and any other has no spin, even if it's magnetic. A barrier is the distance from the Fermi level to the film's band edge, extrapolated to its outermost cations along the straight line of the electrostatic potential at its middle's atoms, whose slope is the field. In a polar (001) fluorite that line is fitted with a tail from each face, which falls to 31% a plane, so its field is the one that the middle would have without the faces' distortions. The effective screening length is ε₀ times the barrier's change on switching, over the displacement field's. A cubic electrode on a perovskite starts from one registry in both polarities, and otherwise each polarity has its own lowest interfaces. A change in their bonding can outweigh the imperfect screening, and reverse the sign. The barriers' changes on switching also miss our mark. Eight are a mean of 0.7 eV (130%) from measured ones, which is worse than guessing no change. SrRuO₃'s screening length on BaTiO₃ is 2.1 and 3.4 times two measured ones. An electrode twice as thick moved two stacks' changes by 0.05 eV (14 and 10%). Faces of nearly the same energy can have very different barriers, and the search can miss a lower one. Between HfO₂, Hf₀.₅Zr₀.₅O₂ and ZrO₂ on one electrode, beyond the usual shift between those films, 30% of the barriers differed by over 0.25 eV (14% of their mean), and the worst by 2.5 eV, which can reverse the change on switching. So such a difference may come from the face that was found, and not from the film or electrode."], "members": [{"member": "BaTiO₃", "note": "Its cell has 16 Å², with an electrode strained by up to 2%. It has doubts on a band edge that may pin a lower method.", "r²SCAN+rVV10": 0.032}, {"member": "KNbO₃", "note": "Its cell has 16 Å², with an electrode strained by up to 2%. It has doubts on the k-mesh and carriers that may spill into the film in r²SCAN+rVV10.", "r²SCAN+rVV10": 0.161}, {"member": "PbTiO₃", "note": "Its cell has 15 Å², with an electrode strained by up to 4%. It has doubts on a band edge that may pin a lower method.", "r²SCAN+rVV10": 0.036}, {"member": "PbZr₀.₅Ti₀.₅O₃", "note": "Its cell has 32 Å², with an electrode strained by up to 1%. Symmetry holds its faces, which may be at a saddle point."}]}, {"quantity": "the field along the polarisation, in MV/cm", "methods_and_checks": ["Each is a shorted, periodic stack at 0 K, relaxed in r²SCAN+rVV10 in VASP from one domain, with interfaces that the learned potential PET-MAD proposed. The other methods are single points on that structure. The electrodes are strained onto the film, by amounts and in cells that can differ between members. An alloy is one ordered arrangement. A stack with an electrode of pure Fe, Co or Ni has collinear spin, and any other has no spin, even if it's magnetic. A barrier is the distance from the Fermi level to the film's band edge, extrapolated to its outermost cations along the straight line of the electrostatic potential at its middle's atoms, whose slope is the field. In a polar (001) fluorite that line is fitted with a tail from each face, which falls to 31% a plane, so its field is the one that the middle would have without the faces' distortions. A cubic electrode on a perovskite starts from one registry in both polarities, and otherwise each polarity has its own lowest interfaces. A change in their bonding can outweigh the imperfect screening, and reverse the sign. The barriers' changes on switching also miss our mark. Eight are a mean of 0.7 eV (130%) from measured ones, which is worse than guessing no change. SrRuO₃'s screening length on BaTiO₃ is 2.1 and 3.4 times two measured ones. An electrode twice as thick moved two stacks' changes by 0.05 eV (14 and 10%). Faces of nearly the same energy can have very different barriers, and the search can miss a lower one. Between HfO₂, Hf₀.₅Zr₀.₅O₂ and ZrO₂ on one electrode, beyond the usual shift between those films, 30% of the barriers differed by over 0.25 eV (14% of their mean), and the worst by 2.5 eV, which can reverse the change on switching. So such a difference may come from the face that was found, and not from the film or electrode."], "members": [{"member": "BaTiO₃", "note": "Its cell has 16 Å², with an electrode strained by up to 2%. It has doubts on a band edge that may pin a lower method.", "PBEsol": -0.65, "RPBE": -0.64}, {"member": "KNbO₃", "note": "Its cell has 16 Å², with an electrode strained by up to 2%. It has doubts on the k-mesh and carriers that may spill into the film in r²SCAN+rVV10.", "r²SCAN+rVV10": -2.81, "PBEsol": -2.32, "LDA": -2.33, "RPBE": -2.44}, {"member": "PbTiO₃", "note": "Its cell has 15 Å², with an electrode strained by up to 4%. It has doubts on a band edge that may pin a lower method.", "r²SCAN+rVV10": -2.05, "PBEsol": -1.92, "LDA": -1.98, "RPBE": -1.98}, {"member": "PbZr₀.₅Ti₀.₅O₃", "note": "Its cell has 32 Å², with an electrode strained by up to 1%. Symmetry holds its faces, which may be at a saddle point."}]}]}